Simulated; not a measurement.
{"formula": "Nb2MnRu", "space_group": "Fm-3m", "property": "orbital make-up of the electronic states", "method": {"name": "r²SCAN, with Löwdin's projections of the states", "program": "our DFT code", "known_error": "In our tests on 61 crystals, our DFT code and VASP agreed within 0.05 eV on a centre and 1 point on a share nine times in ten, but another choice of orbitals often changes a share by 10 to 60% of itself, and typically moves a centre by 0.1 eV, or by 0.3 for an early metal's d and 0.7 for a metal's p."}, "notes": ["Our DFT code projects the states on free atoms' orbitals, made orthogonal by Löwdin's method, and our own script averages over energy, so counts and shares are approximate.", "A shell's centre is the mean energy of the middle 80% of its filled states, over all its element's atoms, and its marks are the means around their 10% and 90% points. Its count includes its share of the bonds, so a formally empty shell has one too.", "Energies are from the Fermi level, and states are counted down to −12 eV, or −17 for Nb 4d. A shell may have gaps between its marks, so its centre is a mean and needn't be a level. Weight in a distant band can pull a mark far out, and the centre too.", "Densities of states are of both spins, and are converged to about 5%, except beside narrow peaks and in dips. Those at the Fermi level are averaged over about 0.1 eV, so beside a steep edge they take in its tail.", "The rest of the states lies in shells that aren't named, such as most elements' outer s, or in no orbital, as between the atoms. Most metals' empty p shells aren't projected on, so their neighbours' counts and shares take in part of that weight.", "The remaining notes are on the crystal's structure and ground state.", "r²SCAN can give a metal moments that are too large, or that the real one lacks, and can choose the wrong order."], "caution": "The crystal's structure or ground state is in some doubt; see the notes after the results.", "structure": {"cell": {"a": 6.246}, "sites": [["Nb", "8c", 0.25, 0.25, 0.25], ["Mn", "4a", 0, 0, 0], ["Ru", "4b", 0.5, 0.5, 0.5]], "relaxed_in": "r²SCAN", "starting_structure": "a calculated one from the Alexandria database"}, "values": {"filled_shells": {"Nb 4d": {"electrons_per_atom": 4.2, "centre_eV": -2.98, "lower_mark_eV": -4.9, "upper_mark_eV": -0.9}, "Mn 3d": {"electrons_per_atom": 5.9, "centre_eV": -1.88, "lower_mark_eV": -3.9, "upper_mark_eV": -0.5}, "Ru 4d": {"electrons_per_atom": 7.2, "centre_eV": -3.55, "lower_mark_eV": -4.9, "upper_mark_eV": -1.5}}, "states_at_the_fermi_level_per_eV_per_atom": 0.82, "mean_states_per_eV_per_atom_in_ranges_from_the_fermi_level": {"−1.5 to 0 eV": 0.84, "−0.3 to 0 eV": 0.65, "0 to 0.3 eV": 0.99, "0 to 1.5 eV": 1.35}, "shares_at_the_fermi_level_percent": {"Nb 4d": 42, "Mn 3d": 33, "Ru 4d": 15, "the rest": 10}, "states_at_the_fermi_level_per_eV_per_atom_of_its_element": {"Nb 4d": 0.68, "Mn 3d": 1.1, "Ru 4d": 0.49}}, "ground_state": {"method": "r²SCAN", "program": "our DFT code", "energy_above_hull_meV_per_atom": 121, "magnetic_order": "antiferromagnetic"}, "notes_on_the_results": {"notes": ["Within 1.5 eV of the Fermi level the density of states, per eV and atom and averaged over about 0.1 eV, is highest (1.87) at +1.15 eV. Within 1.5 eV of the Fermi level it is lowest (0.54) at −0.25 eV.", "The remaining notes are on the crystal's structure and ground state.", "In its magnetic order, a distortion strains the crystal by up to 0.7%, which is averaged out in the structure that is given."]}, "run_times": {"this_property": ["Our DFT code, r²SCAN single point with density of states (8 atoms, 384 k-points, 2,475-point k-mesh for the density of states, spin-polarised): 30 s on 16 vCPUs (Intel Xeon)."]}}